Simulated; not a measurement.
{"subject": "A step of wet etching: the Si–O bond of Si(OH)F₂–OSiH₃, attacked in water by OH⁻, with 4 further water molecules", "context": "The cluster is a free molecule that stands for one site of SiO₂, with no lattice to hold it. The etchant is met in TMAH, KOH and ammonia baths. Clusters and etchants are crossed systematically, so this needn't be a workable etch, and one step's rate isn't a film's etch rate.", "cluster_smiles": "O[Si:1](F)(F)[O:2][SiH3]", "etchant_smiles": "[OH-:3]", "numbered_atoms": "1 is the centre, 2 leaves it, and 3 or an atom like it attacks. Protons on N, O, S and halogens are free to move, so the names are of the starting forms.", "total_charge": -1, "method": {"search": "A learned potential (OrbMol-v2), with a correction for the solvent that we fitted to DFT, searched at random for the complexes, intermediates and saddles, with protons passing directly or by way of the other molecules. It kept only paths on which the named etchant breaks the named bond, though a water may bind the centre too, and which leave the cluster's other bonds whole. So an attack by another of the molecules, on another bond or on a capping group may be faster. Most of that search ran on a quicker network that we taught to copy the potential, which then refined the lowest. All structures are closed shells, so no path by way of radicals, or of the solid's own electrons and holes, was searched.", "structures_and_vibrations": "B3LYP-D4 in PySCF, in a C-PCM continuum of water with SMD's radii (but at least 2 Å for metals), then converged the lowest candidates, followed each saddle downhill to both its ends by relaxations in short steps, and gave the vibrations, by differences of its forces. Its basis is def2-SVP on H to F, and def2-TZVP on heavier atoms without the main groups' f functions, with diffuse functions on N, chalcogens and halogens. Every structure, vibration and energy here is from DFT or beyond. ", "energies": "Final energies are single points by PySCF, in the def2-TZVPD basis with density fitting, in SMD's continuum of water at 25 °C, with SMD18's radii for Br and I and at least 2 Å for each metal. Elements past Kr have def2's scalar-relativistic core potentials, and there is no other relativity, no spin–orbit coupling and no counterpoise correction. The second continuum is C-PCM, with 1.2 times the van der Waals radii (1.32 Å for H, and at least 2.4 Å for metals) and no surface tensions. The values in a vacuum are on the same structures. There most ions with two or more negative charges don't bind their last electrons, which only the basis holds in. CCSD(T) is a composite estimate of its basis limit in a vacuum, with ωB97M-V's solvation energy added: Hartree–Fock in quadruple zeta, MP2's correlation extrapolated from triple and quadruple zeta (both by PySCF), and Psi4's DLPNO-CCSD(T) less its local MP2 in triple zeta, with its normal cut-offs, but for a tight one on pairs and looser ones on triples. The bases are jun-cc-pV(n+d)Z for H, B to F and Al to Cl, cc-pwCVnZ for the d block, and aug-cc-pwCVnZ less its highest diffuse shell for the heavier p block, with core potentials from Cu on. The d block's outer cores and the heavier p block's d shells are correlated, and other cores are frozen. On 14 small reactions of ours, the local approximation was 0.014 eV (0.6% of their mean size) from canonical CCSD(T) on average, and at most 0.04 eV (3%), and bound every complex a little too weakly.", "charges_and_bond_orders": "Charges, Wiberg's bond orders (both in intrinsic atomic orbitals) and frontier levels are ωB97M-V's in SMD. Atoms are numbered by their lines in that point's own structure, and angles are in degrees.", "free_energies": "A free energy adds to each method's energy the zero-point and thermal terms of a rigid rotor and harmonic oscillator, with Grimme's free-rotor entropy for soft modes, at 1 mol/L. Each state is the lowest arrangement that was found for it, with no symmetry number or entropy of conformers, so values are for one bond. Changes of conformer and of hydrogen bonds, the moves of protons away from an intermediate's centre or within the reactants' and products' complexes, and a metal's uptake of water are all taken to be fast.", "barriers_and_rates": "The barrier is the largest rise in free energy along the path, from the separate reactants, their complex, or any intermediate that is reached before that rise's top. B3LYP-D4, with estimated thermal terms, judges which minima off the path are so reached. But where such a minimum seemed deep enough to raise the barrier, and its way in lay within about 30 kJ/mol of that top, ωB97M-V at 25 °C settles it for all methods. Every method's barrier is along the path that is lowest by ωB97M-V, which needn't be its own lowest. Rates are Eyring's, with no tunnelling or recrossing. The continuum is that of pure water at 25 °C at every temperature, which is a rough stand-in for a hot or concentrated bath, and its own entropy is counted in the energy. Bringing molecules together costs a gas's entropy here, so a barrier from the separate reactants probably grows too fast with temperature, by roughly 15 kJ/mol in 100 K, and these rates give no reliable activation energy."}, "known_errors": "These calculations missed their check against measurements, in every method. On 31 measured rates of molecules in water, ωB97M-V's barriers are 13 kJ/mol (17%) off on average, which is over a hundredfold in rate. It orders 49 of 53 clearly different pairs of molecules' rates rightly, but its differences are about as far off as the measured ones are large. Against 19 etch rates of Si, Ge and their compounds, each taken as one site's barrier, it's 27 kJ/mol (30%) off, and orders only 16 of 21 clear pairs rightly, so it doesn't predict selectivities. Its 22 activation energies are 30 kJ/mol (51%) too low on average. No molecule tested an oxidation, fluoride's attack on Si, or any bond of Si or Ge but Si–O, and nothing tested HfO₂, ZrO₂, a low-k film or any III–V compound but AlN. For Si–O bonds, ωB97M-V's barriers are 13 kJ/mol (19%) too high on average for four methylsiloxanes with H₃O⁺ and OH⁻, but 30 (30%) too low against six etch rates of silica. Water's own path also runs in such a bath, so a barrier above water's doesn't mean that this etchant slows the step. In our own tests, three new searches in place of the one, with an earlier and less thorough way of following them up, moved 102 barriers by 4 kJ/mol (6%) on average, 13 of them by over 10, and by at most 26. Converging and vibrating the structures again in a triple-zeta basis on every atom moved 21 smaller cases' barriers by 1.2 kJ/mol (1.4%) on average, and by at most 4. The forces leave out the grid's response. Adding it, on a finer grid, moved 34 structures' free energies by 0.3 kJ/mol on average (0.4% of a typical barrier), and by at most 3.", "separate_reactants": {"about": "The zero of every level is the cluster alone at 1 mol/L, and the etchant together with its waters at 1 mol/L, each in the continuum. The etchant's waters are arranged as in a further search, for forms with fewer hydrogen bonds, whose softer vibrations lower the free energy. ", "cluster": {"centre": "Si2", "centre's_charge": 2.09, "centre's_neighbours": [{"atoms": "Si2–O5", "group": "O(Si), which leaves", "length_ang": 1.585, "bond_order": 0.78, "charge": -1.02, "hydrogen_bonds_accepted": 0}, {"atoms": "Si2–O1", "group": "OH", "length_ang": 1.609, "bond_order": 0.79, "charge": -0.91, "hydrogen_bonds_accepted": 0, "angle_from_the_leaving_atom": 111}, {"atoms": "Si2–F3", "group": "F", "length_ang": 1.598, "bond_order": 0.64, "charge": -0.58, "hydrogen_bonds_accepted": 0, "angle_from_the_leaving_atom": 110}, {"atoms": "Si2–F4", "group": "F", "length_ang": 1.598, "bond_order": 0.64, "charge": -0.58, "hydrogen_bonds_accepted": 0, "angle_from_the_leaving_atom": 110}], "highest_filled_eV": -11.554, "lowest_empty_eV": 0.622, "imaginary_modes_counted_as_real_per_cm": ["61i"]}, "etchant_with_its_waters": {"molecules": "OH⁻ + 4 H₂O", "highest_filled_eV": -9.997}}, "mechanism": "associative: the centre takes a new group, and the bond breaks afterwards", "lowest_path_found": [{"point": "the reactants' complex", "molecules": "Si₂H₃O₂F₂⁻ + 5 H₂O", "free_energy_at_25_C_kJ_per_mol": {"ωB97M-V": -34.8, "PBE0-D3(BJ)": -37.7, "r²SCAN-D4": -35.6, "LC-ωPBE-D3(BJ)": -30.9, "CCSD(T)": -33.1, "ωB97M-V in C-PCM": -41.0}, "energy_without_thermal_terms_by_ωB97M-V_kJ_per_mol": -104.3, "centre": "Si2", "centre's_charge": 2.0, "centre's_neighbours": [{"atoms": "Si2–O5", "group": "O(Si), which leaves", "length_ang": 1.622, "bond_order": 0.72, "charge": -1.03, "hydrogen_bonds_accepted": 0}, {"atoms": "Si2–O1", "group": "O", "length_ang": 1.566, "bond_order": 0.99, "charge": -1.05, "hydrogen_bonds_accepted": 3, "angle_from_the_leaving_atom": 116}, {"atoms": "Si2–F3", "group": "F", "length_ang": 1.616, "bond_order": 0.61, "charge": -0.59, "hydrogen_bonds_accepted": 0, "angle_from_the_leaving_atom": 106}, {"atoms": "Si2–F4", "group": "F", "length_ang": 1.615, "bond_order": 0.61, "charge": -0.59, "hydrogen_bonds_accepted": 0, "angle_from_the_leaving_atom": 106}]}, {"point": "saddle 1", "what": "Between the two ends of its descents, Si2–O7 forms and H18 moves from O11 to O1.", "unstable_mode_per_cm": "758i", "that_mode_mostly_changes": ["O11–H18", "O1–H18"], "free_energy_at_25_C_kJ_per_mol": {"ωB97M-V": 19.3, "PBE0-D3(BJ)": 16.6, "r²SCAN-D4": 9.2, "LC-ωPBE-D3(BJ)": 22.0, "CCSD(T)": 32.2, "ωB97M-V in C-PCM": 11.6}, "energy_without_thermal_terms_by_ωB97M-V_kJ_per_mol": -50.9, "centre": "Si2", "centre's_charge": 1.93, "centre's_neighbours": [{"atoms": "Si2–O5", "group": "O(Si), which leaves", "length_ang": 1.661, "bond_order": 0.66, "charge": -1.03, "hydrogen_bonds_accepted": 0}, {"atoms": "Si2–O1", "group": "O", "length_ang": 1.599, "bond_order": 0.91, "charge": -1.05, "hydrogen_bonds_accepted": 1, "angle_from_the_leaving_atom": 122}, {"atoms": "Si2–F3", "group": "F", "length_ang": 1.644, "bond_order": 0.57, "charge": -0.61, "hydrogen_bonds_accepted": 0, "angle_from_the_leaving_atom": 118}, {"atoms": "Si2–F4", "group": "F", "length_ang": 1.705, "bond_order": 0.51, "charge": -0.64, "hydrogen_bonds_accepted": 0, "angle_from_the_leaving_atom": 93}, {"atoms": "Si2–O7", "group": "OH₂", "length_ang": 1.985, "bond_order": 0.35, "charge": -0.73, "hydrogen_bonds_accepted": 0, "angle_from_the_leaving_atom": 84}], "other_changing_bonds": [{"atoms": "O1–H18", "length_ang": 1.212, "bond_order": 0.42}, {"atoms": "O11–H18", "length_ang": 1.206, "bond_order": 0.43}]}, {"point": "intermediate 1", "what": "an adduct", "molecules": "Si₂H₆O₃F₂ + OH⁻ + 3 H₂O", "free_energy_at_25_C_kJ_per_mol": {"ωB97M-V": 18.9, "PBE0-D3(BJ)": 14.7, "r²SCAN-D4": 8.2, "LC-ωPBE-D3(BJ)": 20.3, "CCSD(T)": 30.4, "ωB97M-V in C-PCM": 8.5}, "energy_without_thermal_terms_by_ωB97M-V_kJ_per_mol": -58.0, "centre": "Si2", "centre's_charge": 1.96, "centre's_neighbours": [{"atoms": "Si2–O5", "group": "O(Si), which leaves", "length_ang": 1.657, "bond_order": 0.67, "charge": -1.03, "hydrogen_bonds_accepted": 0}, {"atoms": "Si2–O1", "group": "OH", "length_ang": 1.628, "bond_order": 0.8, "charge": -0.97, "hydrogen_bonds_accepted": 0, "angle_from_the_leaving_atom": 122}, {"atoms": "Si2–F3", "group": "F", "length_ang": 1.641, "bond_order": 0.58, "charge": -0.61, "hydrogen_bonds_accepted": 0, "angle_from_the_leaving_atom": 119}, {"atoms": "Si2–F4", "group": "F", "length_ang": 1.7, "bond_order": 0.51, "charge": -0.64, "hydrogen_bonds_accepted": 0, "angle_from_the_leaving_atom": 93}, {"atoms": "Si2–O7", "group": "OH₂", "length_ang": 1.897, "bond_order": 0.41, "charge": -0.73, "hydrogen_bonds_accepted": 0, "angle_from_the_leaving_atom": 85}]}, {"point": "saddle 2", "what": "Between the two ends of its descents, H16 moves from O7 to O9 and H20 moves from O9 to O8.", "unstable_mode_per_cm": "921i", "that_mode_mostly_changes": ["O8–H20", "O9–H20"], "free_energy_at_25_C_kJ_per_mol": {"ωB97M-V": 15.9, "PBE0-D3(BJ)": 9.3, "r²SCAN-D4": 0.8, "LC-ωPBE-D3(BJ)": 15.1, "CCSD(T)": 28.8, "ωB97M-V in C-PCM": 5.3}, "energy_without_thermal_terms_by_ωB97M-V_kJ_per_mol": -52.9, "note": "By ωB97M-V, with the thermal terms, it lies under a neighbouring minimum, and so is no barrier from that side.", "centre": "Si2", "centre's_charge": 1.96, "centre's_neighbours": [{"atoms": "Si2–O5", "group": "O(Si), which leaves", "length_ang": 1.661, "bond_order": 0.67, "charge": -1.03, "hydrogen_bonds_accepted": 0}, {"atoms": "Si2–O1", "group": "OH", "length_ang": 1.641, "bond_order": 0.77, "charge": -0.95, "hydrogen_bonds_accepted": 0, "angle_from_the_leaving_atom": 122}, {"atoms": "Si2–F3", "group": "F", "length_ang": 1.643, "bond_order": 0.58, "charge": -0.61, "hydrogen_bonds_accepted": 0, "angle_from_the_leaving_atom": 121}, {"atoms": "Si2–F4", "group": "F", "length_ang": 1.705, "bond_order": 0.51, "charge": -0.64, "hydrogen_bonds_accepted": 0, "angle_from_the_leaving_atom": 92}, {"atoms": "Si2–O7", "group": "OH₂", "length_ang": 1.851, "bond_order": 0.44, "charge": -0.75, "hydrogen_bonds_accepted": 0, "angle_from_the_leaving_atom": 87}], "other_changing_bonds": [{"atoms": "O7–H16", "length_ang": 1.065, "bond_order": 0.59}, {"atoms": "O8–H20", "length_ang": 1.226, "bond_order": 0.42}, {"atoms": "O9–H16", "length_ang": 1.431, "bond_order": 0.26}, {"atoms": "O9–H20", "length_ang": 1.199, "bond_order": 0.44}]}, {"point": "intermediate 2", "what": "an adduct", "molecules": "Si₂H₅O₃F₂⁻ + 4 H₂O", "free_energy_at_25_C_kJ_per_mol": {"ωB97M-V": -53.4, "PBE0-D3(BJ)": -46.0, "r²SCAN-D4": -50.2, "LC-ωPBE-D3(BJ)": -47.8, "CCSD(T)": -44.0, "ωB97M-V in C-PCM": -56.2}, "energy_without_thermal_terms_by_ωB97M-V_kJ_per_mol": -138.9, "centre": "Si2", "centre's_charge": 1.94, "centre's_neighbours": [{"atoms": "Si2–O5", "group": "O(Si), which leaves", "length_ang": 1.688, "bond_order": 0.63, "charge": -1.01, "hydrogen_bonds_accepted": 1}, {"atoms": "Si2–O1", "group": "OH", "length_ang": 1.673, "bond_order": 0.69, "charge": -0.9, "hydrogen_bonds_accepted": 1, "angle_from_the_leaving_atom": 117}, {"atoms": "Si2–F3", "group": "F", "length_ang": 1.723, "bond_order": 0.48, "charge": -0.66, "hydrogen_bonds_accepted": 0, "angle_from_the_leaving_atom": 90}, {"atoms": "Si2–F4", "group": "F", "length_ang": 1.72, "bond_order": 0.47, "charge": -0.65, "hydrogen_bonds_accepted": 0, "angle_from_the_leaving_atom": 90}, {"atoms": "Si2–O7", "group": "OH", "length_ang": 1.676, "bond_order": 0.71, "charge": -0.92, "hydrogen_bonds_accepted": 0, "angle_from_the_leaving_atom": 120}]}, {"point": "saddle 3", "what": "Between the two ends of its descents, Si2–O5 breaks.", "unstable_mode_per_cm": "108i", "that_mode_mostly_changes": ["Si2–O5"], "free_energy_at_25_C_kJ_per_mol": {"ωB97M-V": 11.1, "PBE0-D3(BJ)": 10.5, "r²SCAN-D4": 2.9, "LC-ωPBE-D3(BJ)": 19.5, "CCSD(T)": 18.8, "ωB97M-V in C-PCM": 1.1}, "energy_without_thermal_terms_by_ωB97M-V_kJ_per_mol": -70.0, "centre": "Si2", "centre's_charge": 2.01, "centre's_neighbours": [{"atoms": "Si2–O5", "group": "O(Si), which leaves", "length_ang": 2.61, "bond_order": 0.13, "charge": -1.04, "hydrogen_bonds_accepted": 2}, {"atoms": "Si2–O1", "group": "OH", "length_ang": 1.615, "bond_order": 0.79, "charge": -0.91, "hydrogen_bonds_accepted": 1, "angle_from_the_leaving_atom": 82}, {"atoms": "Si2–F3", "group": "F", "length_ang": 1.626, "bond_order": 0.59, "charge": -0.61, "hydrogen_bonds_accepted": 0, "angle_from_the_leaving_atom": 175}, {"atoms": "Si2–F4", "group": "F", "length_ang": 1.609, "bond_order": 0.62, "charge": -0.57, "hydrogen_bonds_accepted": 0, "angle_from_the_leaving_atom": 77}, {"atoms": "Si2–O10", "group": "OH", "length_ang": 1.615, "bond_order": 0.8, "charge": -0.93, "hydrogen_bonds_accepted": 0, "angle_from_the_leaving_atom": 82}]}, {"point": "the products' complex", "molecules": "SiHO₂F₂⁻ + SiH₄O + 4 H₂O", "free_energy_at_25_C_kJ_per_mol": {"ωB97M-V": -25.6, "PBE0-D3(BJ)": -31.8, "r²SCAN-D4": -33.0, "LC-ωPBE-D3(BJ)": -21.1, "CCSD(T)": -20.9, "ωB97M-V in C-PCM": -31.5}, "energy_without_thermal_terms_by_ωB97M-V_kJ_per_mol": -102.1, "centre": "Si2", "centre's_charge": 1.99, "centre's_neighbours": [{"atoms": "Si2–O5", "group": "OH(Si), which leaves", "length_ang": 3.563, "bond_order": 0, "charge": -0.9, "hydrogen_bonds_accepted": 2}, {"atoms": "Si2–O1", "group": "OH", "length_ang": 1.624, "bond_order": 0.78, "charge": -0.96, "hydrogen_bonds_accepted": 0}, {"atoms": "Si2–F3", "group": "F", "length_ang": 1.621, "bond_order": 0.6, "charge": -0.6, "hydrogen_bonds_accepted": 0}, {"atoms": "Si2–F4", "group": "F", "length_ang": 1.624, "bond_order": 0.59, "charge": -0.6, "hydrogen_bonds_accepted": 0}, {"atoms": "Si2–O7", "group": "O", "length_ang": 1.57, "bond_order": 0.99, "charge": -1.08, "hydrogen_bonds_accepted": 2}]}], "barrier": {"at_25_C_kJ_per_mol": {"ωB97M-V": 64.5, "PBE0-D3(BJ)": 56.5, "r²SCAN-D4": 53.1, "LC-ωPBE-D3(BJ)": 67.3, "CCSD(T)": 65.4, "ωB97M-V in C-PCM": 57.3}, "range_over_the_methods_kJ_per_mol": 14.2, "that_range_as_percent_of_ωB97M-V's_barrier": 22, "by_ωB97M-V_it_runs": "from intermediate 2 to saddle 3", "its_parts_by_ωB97M-V_kJ_per_mol": {"energy_in_a_vacuum": 54.0, "the_continuum": 14.9, "zero_point_energy": -5.9, "thermal_enthalpy": -2.6, "minus_T_times_entropy": 4.0}, "the_same_rise_by_the_structures'_B3LYP-D4_kJ_per_mol": 53.1}, "rates": [{"celsius": 25, "barrier_by_ωB97M-V_kJ_per_mol": 64.5, "log10_of_the_rate_per_second_with_1_mol_per_L_of_etchant": {"ωB97M-V": 1.5, "PBE0-D3(BJ)": 2.9, "r²SCAN-D4": 3.5, "LC-ωPBE-D3(BJ)": 1.0, "CCSD(T)": 1.3, "ωB97M-V in C-PCM": 2.8}}, {"celsius": 80, "barrier_by_ωB97M-V_kJ_per_mol": 65.2, "log10_of_the_rate_per_second_with_1_mol_per_L_of_etchant": {"ωB97M-V": 3.2, "PBE0-D3(BJ)": 4.4, "r²SCAN-D4": 4.9, "LC-ωPBE-D3(BJ)": 2.8, "CCSD(T)": 2.9, "ωB97M-V in C-PCM": 4.3}}], "net_reaction": {"about": "That bond's reaction with the neutral reagent, between separate molecules in the continuum with no explicit water, each at 1 mol/L but for water, which is pure. Against eight measured equilibria, ωB97M-V's net reactions are 28 kJ/mol (109%) too favourable for the four in which HF replaces a borate's OH, and 6 (47%) off on average for the rest.", "smiles": "O + O[Si](F)(F)O[SiH3] >> O[SiH3] + O[Si](O)(F)F", "free_energy_at_25_C_kJ_per_mol": {"ωB97M-V": 1.2, "PBE0-D3(BJ)": 1.5, "r²SCAN-D4": 0.1, "LC-ωPBE-D3(BJ)": 3.1, "CCSD(T)": 3.9, "ωB97M-V in C-PCM": 1.9}, "energy_without_thermal_terms_by_ωB97M-V_kJ_per_mol": 16.8}, "other_saddles_or_held_points": {"about": "These are the structures' own B3LYP-D4 energies, with no thermal terms, above the reactants' complex. None is on the paths above.", "list": [{"between": ["intermediate 2", "an adduct"], "is_a_saddle": true, "energy_kJ_per_mol": 35.2, "changing_bonds_ang": ["Si–O 2.48"]}, {"between": ["the reactants' complex", "intermediate 2"], "is_a_saddle": true, "energy_kJ_per_mol": 59.8, "changing_bonds_ang": ["O–H 1.16", "Si–O 2.00", "O–H 1.27"]}, {"between": ["the products' complex", "an adduct"], "is_a_saddle": true, "energy_kJ_per_mol": 69.2, "changing_bonds_ang": ["Si–O 1.97", "O–H 1.30", "O–H 1.14"]}, {"between": ["intermediate 2", "an adduct"], "is_a_saddle": true, "energy_kJ_per_mol": 71.3, "changing_bonds_ang": ["O–H 1.36", "O–H 1.08", "O–H 1.10", "O–H 1.40"]}, {"between": ["an adduct", "an adduct"], "is_a_saddle": true, "energy_kJ_per_mol": 73.1, "changing_bonds_ang": ["O–H 1.28", "O–H 1.15", "O–H 1.03", "O–H 1.58"]}]}, "starts_in_the_search": 9536, "series": ["Si–OSiH₃, with OH or F on the centre, in which what changes is the number of F groups on the centre", "Si(OH)F₂–OSiH₃ with each etchant"], "structures_ang": {"the separate cluster": ["O -1.799 0.250 1.042", "Si -0.204 0.268 1.256", "F 0.288 1.692 1.790", "F 0.234 -0.749 2.408", "O 0.548 -0.094 -0.092", "Si 0.784 -0.392 -1.704", "H -2.414 0.453 1.764", "H -0.520 -0.711 -2.328", "H 1.712 -1.537 -1.819", "H 1.371 0.819 -2.318"], "the reactants' complex": ["O 0.932 0.207 -0.248", "Si 1.498 1.460 -0.996", "F 2.269 1.087 -2.366", "F 2.649 2.233 -0.167", "O 0.411 2.594 -1.400", "Si -1.198 2.964 -1.337", "O 0.213 -3.375 1.896", "O -0.932 -1.326 -1.447", "O 2.294 -1.776 0.899", "O -0.729 0.588 1.836", "O -1.986 -1.795 1.098", "H -1.641 -0.956 1.482", "H -1.505 3.627 -0.049", "H -2.005 1.727 -1.469", "H -1.491 3.884 -2.459", "H -0.589 -2.868 1.638", "H -1.502 -0.716 -1.938", "H -0.231 -0.744 -1.044", "H 2.776 -2.237 0.197", "H 1.821 -1.027 0.438", "H 0.959 -2.836 1.547", "H -0.075 0.472 1.095", "H -0.203 0.525 2.647", "H -1.734 -1.712 0.149"], "saddle 1": ["O 1.413 -0.360 -0.291", "Si 1.175 0.947 0.600", "F 1.286 2.429 -0.103", "F 2.768 1.107 1.184", "O 0.530 0.868 2.129", "Si 1.167 0.737 3.640", "O -0.721 1.128 0.040", "O -1.087 -1.177 -3.354", "O -1.012 1.422 -2.597", "O -2.116 -1.096 0.571", "O -0.225 -1.988 -1.007", "H -0.729 -1.566 -2.496", "H 2.049 -0.450 3.757", "H 1.932 1.951 4.015", "H 0.029 0.581 4.578", "H -0.832 1.241 -0.948", "H -0.439 -1.414 -4.034", "H 0.588 -1.173 -0.648", "H -0.218 1.835 -2.969", "H -1.013 0.493 -2.954", "H -1.290 0.350 0.303", "H -1.987 -1.407 1.480", "H -1.435 -1.589 0.017", "H 0.164 -2.869 -0.914"], "intermediate 1": ["O 1.704 0.027 -0.175", "Si 1.000 1.236 0.659", "F 1.095 2.754 0.044", "F 2.387 1.526 1.598", "O 0.063 0.958 1.996", "Si 0.336 0.851 3.616", "O -0.628 1.136 -0.308", "O 0.725 -1.166 -2.235", "O -0.458 0.981 -2.909", "O -2.138 -0.929 0.282", "O -0.920 -2.825 -1.170", "H -0.251 -2.215 -1.654", "H 1.345 -0.191 3.929", "H 0.785 2.151 4.173", "H -0.953 0.477 4.246", "H -0.577 1.174 -1.318", "H 1.434 -1.532 -2.782", "H 1.280 -0.436 -0.985", "H 0.169 1.609 -3.297", "H 0.067 0.103 -2.770", "H -1.213 0.349 -0.067", "H -2.034 -1.160 1.217", "H -1.728 -1.687 -0.225", "H -1.490 -3.191 -1.863"], "saddle 2": ["O 1.711 0.387 0.135", "Si 0.616 1.456 0.729", "F 0.543 2.943 0.032", "F 1.737 2.062 1.861", "O -0.449 1.031 1.931", "Si -0.378 0.967 3.574", "O -0.717 0.987 -0.468", "O 1.261 -1.037 -2.076", "O -0.139 0.758 -2.881", "O -1.959 -1.298 0.051", "O -0.295 -2.981 -1.253", "H 0.333 -2.288 -1.633", "H 0.758 0.131 4.036", "H -0.261 2.322 4.167", "H -1.645 0.351 4.036", "H -0.490 0.966 -1.509", "H 2.046 -1.214 -2.612", "H 1.514 -0.162 -0.678", "H 0.405 1.497 -3.189", "H 0.604 -0.134 -2.581", "H -1.195 0.133 -0.248", "H -1.901 -1.502 0.997", "H -1.385 -1.976 -0.399", "H -0.713 -3.399 -2.020"], "intermediate 2": ["O 1.206 -1.196 -0.654", "Si 1.376 0.450 -0.900", "F 1.859 0.699 0.736", "F 0.905 0.226 -2.538", "O 0.019 1.418 -0.631", "Si -1.156 1.932 -1.674", "O 2.797 1.144 -1.453", "O -1.029 1.261 1.938", "O -1.480 -1.492 1.843", "O -1.394 -2.062 -0.899", "O 1.154 -2.274 1.898", "H 1.333 -1.504 0.273", "H -0.592 2.735 -2.785", "H -2.066 2.792 -0.879", "H -1.940 0.799 -2.223", "H 3.378 1.432 -0.734", "H -0.542 1.366 1.088", "H -0.376 1.458 2.626", "H -1.575 -1.673 0.880", "H -1.369 -0.514 1.902", "H -0.453 -1.762 -0.931", "H -1.873 -1.439 -1.466", "H 0.202 -2.013 1.992", "H 1.619 -1.783 2.592"], "saddle 3": ["O -1.675 0.879 -0.824", "Si -0.459 1.940 -0.751", "F -1.284 3.341 -0.742", "F 0.346 2.160 -2.126", "O 0.974 -0.231 -0.964", "Si 2.102 -0.298 -2.117", "O 1.334 -0.253 1.543", "O -2.867 0.447 1.825", "O -1.126 -1.722 -0.722", "O 0.421 2.109 0.593", "O -0.961 -1.596 2.117", "H -1.517 -0.110 -0.827", "H 1.528 -0.277 -3.496", "H 2.913 -1.554 -2.028", "H 3.082 0.828 -2.044", "H 2.246 -0.399 1.834", "H -2.629 0.714 0.918", "H -2.235 -0.279 2.018", "H -0.215 -1.315 -0.859", "H -1.168 -1.870 0.246", "H 0.838 1.318 1.016", "H 1.318 -0.374 0.526", "H -0.064 -1.183 2.057", "H -0.903 -2.273 2.807"], "the products' complex": ["O -2.307 2.082 -0.420", "Si -2.320 0.616 -1.120", "F -3.881 0.315 -1.434", "F -1.732 0.804 -2.623", "O 0.876 -0.884 -0.645", "Si 1.426 -1.656 -1.999", "O -1.611 -0.563 -0.364", "O 1.685 1.689 0.003", "O -1.100 -0.315 2.300", "O -0.530 2.295 1.549", "O 1.514 -1.362 2.004", "H -1.649 2.221 0.325", "H 2.900 -1.752 -1.879", "H 1.077 -0.896 -3.226", "H 0.846 -3.019 -2.107", "H -1.365 -0.453 1.354", "H 2.512 1.620 0.503", "H 1.458 0.761 -0.240", "H -0.712 1.417 1.966", "H -0.205 -0.716 2.345", "H 0.310 2.146 1.051", "H -0.152 -0.762 -0.538", "H 1.584 -2.315 2.163", "H 1.376 -1.275 1.032"]}, "run_times": ["search by a learned potential (OrbMol-v2) plus a model of solvation (24 atoms): 884 s on 32 vCPUs (Intel Xeon).", "convergence of saddles, with the descents to their ends, by B3LYP-D4 in C-PCM water, in PySCF, 9 runs (24 atoms): 94 to 649 s each on 8 vCPUs (AMD EPYC, Intel Xeon).", "relaxation of the lowest candidates by B3LYP-D4 in C-PCM water, in PySCF, 4 runs (24 atoms): 291 to 535 s each on 8 vCPUs (AMD EPYC, Intel Xeon).", "vibrations by B3LYP-D4 in C-PCM water, in PySCF, 7 runs (24 atoms): 441 to 884 s each on 16 vCPUs (AMD EPYC, Intel Xeon).", "def2-TZVPD single points in PySCF, in four functionals in SMD water, and in ωB97M-V also in C-PCM and a vacuum, 15 runs (3 to 24 atoms): 18 to 1,086 s each on 4 vCPUs (AMD EPYC, Intel Xeon).", "search by a learned potential (OrbMol-v2) plus a model of solvation, 4 runs (3 to 10 atoms): 10 to 237 s each on 4 vCPUs (AMD EPYC, Intel Xeon).", "relaxation of the lowest candidates by B3LYP-D4 in C-PCM water, in PySCF, 5 runs (3 to 14 atoms): 17 to 294 s each on 4 vCPUs (AMD EPYC).", "vibrations by B3LYP-D4 in C-PCM water, in PySCF, 5 runs (3 to 14 atoms): 7 to 258 s each on 4 vCPUs (AMD EPYC, Intel Xeon).", "search by a learned potential (OrbMol-v2) plus a model of solvation, with no result as it stopped with an error: 64 s on 16 vCPUs (AMD EPYC).", "search by a learned potential (OrbMol-v2) plus a model of solvation (14 atoms): 384 s on 16 vCPUs (AMD EPYC)."]}